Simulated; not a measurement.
{"formula": "InGaBi", "space_group": "I4mm", "property": "orbital make-up of the electronic states", "method": {"name": "r²SCAN+rVV10, with Löwdin's projections of the states", "program": "our DFT code", "known_error": "In our tests on 61 crystals, our DFT code and VASP agreed within 0.05 eV on a centre and 1 point on a share nine times in ten, but another choice of orbitals often changes a share by 10 to 60% of itself, and typically moves a centre by 0.1 eV, or by 0.3 for an early metal's d and 0.7 for a metal's p."}, "notes": ["Our DFT code projects the states on free atoms' orbitals, made orthogonal by Löwdin's method, and our own script averages over energy, so counts and shares are approximate.", "A shell's centre is the mean energy of the middle 80% of its filled states, over all its element's atoms, and its marks are the means around their 10% and 90% points. Its count includes its share of the bonds, so a formally empty shell has one too.", "Energies are from the Fermi level, and states are counted down to −17 eV. A shell may have gaps between its marks, so its centre is a mean and needn't be a level. Weight in a distant band can pull a mark far out, and the centre too.", "Densities of states are of both spins, and are converged to about 5%, except beside narrow peaks and in dips. Those at the Fermi level are averaged over about 0.1 eV, so beside a steep edge they take in its tail.", "The rest of the states lies in shells that aren't named, such as most elements' outer s, or in no orbital, as between the atoms.", "These states are calculated without spin–orbit coupling, which would split Bi 6p and In 5p."], "structure": {"cell": {"a": 3.439, "c": 12.85}, "sites": [["In", "2a", 0, 0, 0], ["Ga", "2a", 0, 0, 0.354], ["Bi", "2a", 0, 0, 0.6917]], "relaxed_in": "r²SCAN+rVV10", "starting_structure": "a calculated one from the Alexandria database"}, "values": {"filled_shells": {"In 5s": {"electrons_per_atom": 1.4, "centre_eV": -4.43, "lower_mark_eV": -8.2, "upper_mark_eV": -0.9}, "In 5p": {"electrons_per_atom": 1.6, "centre_eV": -3.99, "lower_mark_eV": null, "upper_mark_eV": -0.6}, "Ga 4s": {"electrons_per_atom": 1.5, "centre_eV": -5.09, "lower_mark_eV": -8.6, "upper_mark_eV": -1.2}, "Ga 4p": {"electrons_per_atom": 1.7, "centre_eV": null, "lower_mark_eV": null, "upper_mark_eV": -0.6}, "Bi 6s": {"electrons_per_atom": 1.8, "centre_eV": -10.63, "lower_mark_eV": -12.6, "upper_mark_eV": -4.4}, "Bi 6p": {"electrons_per_atom": 2.9, "centre_eV": -2.94, "lower_mark_eV": -7.1, "upper_mark_eV": -0.5}}, "states_at_the_fermi_level_per_eV_per_atom": 0.48, "mean_states_per_eV_per_atom_in_ranges_from_the_fermi_level": {"−1.5 to 0 eV": 0.46, "−0.3 to 0 eV": 0.5, "0 to 0.3 eV": 0.45, "0 to 1.5 eV": 0.47}, "shares_at_the_fermi_level_percent": {"Bi 6p": 38, "Ga 4p": 20, "In 5p": 20, "In 5s": 9, "Ga 4s": 7, "Bi 6s": 3, "the rest": 3}, "states_at_the_fermi_level_per_eV_per_atom_of_its_element": {"In 5s": 0.13, "In 5p": 0.29, "Ga 4s": 0.11, "Ga 4p": 0.29, "Bi 6s": 0.045, "Bi 6p": 0.55}}, "ground_state": {"method": "r²SCAN+rVV10", "program": "our DFT code", "energy_above_hull_meV_per_atom": 160, "magnetic_order": "none"}, "notes_on_the_results": {"notes": ["Part of Ga 4p lies far down, among the s bands, which pull its lower mark down to −10.4 eV, and can pull its centre too, which comes out at −3.91 eV, so neither is given as a value.", "Part of In 5p lies far down, among the s bands, which pull its lower mark down to −10.0 eV, so that isn't given as a value.", "Within 1.5 eV of the Fermi level the density of states, per eV and atom and averaged over about 0.1 eV, is highest (0.54) at the upper end of that range. Within 1.5 eV of the Fermi level it is lowest (0.40) at −1.05 eV."]}, "run_times": {"this_property": ["Our DFT code, r²SCAN+rVV10 single point with density of states (3 atoms, 11×11×11 k-mesh, 20×20×20 k-mesh for the density of states): 21 s on 16 vCPUs (Intel Xeon)."]}}